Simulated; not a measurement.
{"formula": "Au", "space_group": "Fm-3m", "property": "the bulk modulus, at the volume where the RPA's energy is least", "method": {"name": "the RPA on the bulk modulus, starting from the crystal as relaxed in r²SCAN", "program": "VASP 6.6.1; our DFT code", "by_quantity": ["bulk modulus: RPA"], "in_general": "Exact exchange plus correlation in the random-phase approximation (RPA), on r²SCAN's orbitals, at five volumes, without vibrations. The ground state's own method gives the curve's shape. Against measurements listed by Goldzak et al. (2022) and Levämäki et al. (2014), it missed on average by 2% for seven simple insulators, 4% for ten nonmagnetic transition metals and 7% for five soft metals. r²SCAN missed by 3, 8 and 6%. VASP gives the exchange and correlation energies, or our DFT code for a soft metal, and in a check the other repeats them. Our own scripts choose the cells, combine and extrapolate the runs, and fit the curve.", "caveats": ["The error is judged from the energies' scatter and their changes with the settings, and from the error of the volume, on which a modulus depends steeply. It leaves out the RPA's own error."]}, "notes": ["VASP calculated the energy by the RPA, with exact exchange, on r²SCAN's orbitals, at 14.36, 15.87, 17.54, 19.38 and 21.42 Å³ per atom.", "The error is judged from the energies' scatter and their changes with the settings, and from the error of the volume, on which a modulus depends steeply. It leaves out the RPA's own error. The calculations went as far as 512 k-points."], "values": {"bulk_modulus_by_the_RPA_in_GPa": 170}, "structure": {"cell": {"a": 4.124}, "sites": [["Au", "4a", 0, 0, 0]], "relaxed_in": "r²SCAN", "starting_structure": "a measured one from the Crystallography Open Database"}, "notes_on_the_results": {"notes": ["Bulk modulus by the RPA: 170 ± 13 GPa, at zero pressure and without vibrations. That is at 17.25 Å³ per atom, where its energy is least.", "From the same cells r²SCAN gives 153 GPa, at its own 17.54 Å³ per atom, and 168 at the RPA's volume.", "At those volumes the RPA's energy lies 396, 80, 0, 121 and 329 meV per atom above the lowest of them, and r²SCAN's figures are 435, 95, 0, 73 and 257.", "r²SCAN's curve is scaled and tilted to fit the RPA's energies, which scatter about it by 8.9 meV per atom. The symmetry is kept, so nothing here tests whether the crystal is stable."], "on_the_method": {"uncertainty_of_the_calculation": {"bulk modulus": "13 GPa"}}}, "run_times": {"this_calculation": ["Our DFT code, r²SCAN relaxation in a fixed cell, 5 runs (1 atom, 23×23×23 k-mesh, 1 step): 3 to 4 s each on 4 vCPUs (AMD EPYC), summing to 16 s."]}}